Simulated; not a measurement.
{"formula": "W3Mn3B4", "space_group": "Amm2", "property": "magnetic ground state among collinear orders", "method": {"name": "r²SCAN", "program": "dft", "known_error": "On metals of V to Ni other than oxides and halides in our tests, it told rightly whether a magnet has a net moment or is an antiferromagnet in 82 of 96, made strong magnets' net moments 14% too large on average, and gave moments to 13 of 22 that have no magnetic order. Its competing phases and elements may have used any of our builds. Put on one zero, their energies agreed within 0.13 meV per atom in nine of ten, but about one magnetic run in fifty ended in another state."}, "notes": ["The moments are spins alone, and a site's is that within a sphere whose radius is about 0.4 of its atom's shortest bond.", "A label such as W1 counts that element's sites, in the structure's order.", "The values with spin–orbit coupling rest on a further run, with no atom moved and the spins started along c. All the others leave it out.", "Plain r²SCAN's moments in the antiferromagnetic metals that we tested were about right where the measured ones are large, but 1 to 2 μB too high where those are about 2 μB or less. Plain r²SCAN also gives moments, small or large, to many metals that have no magnetic order."], "caution": "Some of these results are doubtful; see the notes after them.", "structure": {"cell": {"a": 3.145, "b": 8.101, "c": 8.057}, "sites": [["W", "2a", 0, 0, 0], ["W", "4d", 0, 0.1771, 0.3262], ["Mn", "2a", 0, 0, 0.6464], ["Mn", "4e", 0.5, 0.2464, 0.577], ["B", "2b", 0.5, 0, 0.212], ["B", "2b", 0.5, 0, 0.4459], ["B", "4e", 0.5, 0.111, 0.8179]], "relaxed_in": "r²SCAN", "starting_structure": "a calculated one, made by putting other elements into a structure from the Materials Project or the Crystallography Open Database and relaxing it with the learned potential PET-OMat"}, "values": {"magnetic_order": "antiferromagnetic", "kind_of_order_is_decided_in_this_method": true, "net_moment_μB_per_formula_unit": 0.0, "site_moments_μB": {"W1": [0.05, -0.05], "Mn1": [2.48, -2.48], "Mn2": [2.28, -2.28], "B2": [0.07, -0.07]}, "with_spin_orbit": {"sizes_of_spin_moments_μB": {"Mn": {"from": 2.28, "to": 2.48}}}, "without_it_on_the_same_k_points": {"sizes_of_spin_moments_μB": {"Mn": {"from": 2.28, "to": 2.48}}}, "list_of_orders": [{"order": "the ground state's order (spins opposed in none of the Mn1–Mn2 pairs at 2.61 Å, none of the Mn1–Mn1 pairs at 3.14 Å, all of the Mn2–Mn2 pairs at 4.05 Å and none at 4.10 Å)", "energy_meV_per_magnetic_atom": -5.5}, {"order": "parallel spins", "energy_meV_per_magnetic_atom": 0}, {"order": "spins opposed in none of the Mn1–Mn2 pairs at 2.61 Å, none of the Mn1–Mn1 pairs at 3.14 Å, half of the Mn2–Mn2 pairs at 4.05 Å and all at 4.10 Å", "energy_meV_per_magnetic_atom": 6.9}, {"order": "spins opposed in all of the Mn1–Mn2 pairs at 2.61 Å, none of the Mn1–Mn1 pairs at 3.14 Å, all of the Mn2–Mn2 pairs at 4.05 Å and none at 4.10 Å", "energy_meV_per_magnetic_atom": 101}]}, "ground_state": {"method": "r²SCAN", "program": "dft", "energy_above_hull_meV_per_atom": 13}, "notes_on_the_results": {"notes": ["By their coarse meshes of k-points, the list's energies can be several meV off.", "Spins are parallel out to 3.99 Å, and opposed in all of the Mn2–Mn2 pairs at 4.03 Å and in none at 4.11 Å. The spins form alternating (001) layers, 4.0 Å apart.", "This is the lowest state found from 17 collinear starts. The list's distances and energies, per Mn, are from rougher runs with fewer k-points, on the structure relaxed from parallel spins. With the two compared states relaxed and with the full k-points, this state lies 13.1 meV per Mn below parallel spins. The list leaves out further states, from +76 up."]}}